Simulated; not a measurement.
{"formula": "Co2RhAl3", "space_group": "P4/mmm", "property": "magnetocrystalline anisotropy and orbital moments", "method": {"name": "r²SCAN with spin–orbit coupling, in the projected form, by second variation, summed by tetrahedra", "program": "dft", "known_error": "On 20 ferromagnetic metals in our tests, given their measured structures and orders, it had the measured easy direction for 16 and the anisotropy constant within a factor of two for 10, but another order can reverse its sign. r²SCAN has no unique form for spins that can tilt. On 60 random magnets with small cells, in the DFT code but with smearing, older PAW data and coarser k-meshes, the spin–orbit part in its multicollinear form, which we trust less, differed from the projected form's by a median of 21%, and had the other sign for 6. In the projected form, second variation came within 10% of self-consistent runs for 56 of the 58 of those that had both."}, "notes": ["In the calculated order, spins are opposed in all of the Co–Co pairs at 2.76 Å and in none at 2.90 Å. The real crystal's pattern can be another.", "The anisotropy is for 0 K, and includes the dipolar energy. We haven't tested the orbital moments against measurements.", "The remaining notes are on the crystal's structure and ground state.", "r²SCAN puts the magnetic metals Cr, Fe and Co too low in energy beside many of their compounds, so one that has been made can seem unstable, most of all where that element is among its competing phases.", "r²SCAN can give a metal moments that are too large, or that the real one lacks, and can choose the wrong order."], "values": {"anisotropy_constant_MJ_per_m3": 0.03, "anisotropy_energy_meV_per_magnetic_atom": 0.0067, "easy_axis": "c", "direction_is_clear_of_the_k_point_error": false, "orbital_moments_μB": {"spins along c": {"Co": 0.019}, "spins along a": {"Co": 0.021}}}, "structure": {"cell": {"a": 2.901, "c": 8.567}, "sites": [["Co", "2g", 0, 0, 0.3388], ["Rh", "1a", 0, 0, 0], ["Al", "1d", 0.5, 0.5, 0.5], ["Al", "2h", 0.5, 0.5, 0.1791]], "relaxed_in": "r²SCAN", "starting_structure": "a calculated one from the Alexandria database"}, "ground_state": {"method": "r²SCAN", "program": "dft", "energy_above_hull_meV_per_atom": 8, "magnetic_order": "antiferromagnetic"}, "notes_on_the_results": {"notes": ["Spin–orbit coupling is added to the collinear state by second variation. In r²SCAN the spin moments within atomic spheres are Co ±0.66 μB.", "The easy axis comes out as c. Spins at right angles to it, along a, cost 0.0067 meV per magnetic atom more, so K = 0.0299 MJ/m³, to within about 0.0364 from the k-points and how they are summed. K is too near its error, so which direction is easier isn't settled.", "In meV per magnetic atom, the energy along a less that along c is made of +0.0125 from spin–orbit coupling in second variation with smearing, −0.0019 from removing the smearing and −0.0039 from the dipolar fields between the atoms (without a sample's shape). Half the change in each element's spin–orbit energy is Co +0.0036, Rh +0.0078, Al +0.0006. That splits what two elements cause together equally between them, and would add up to the first part if second order were exact.", "Orbital moments are means over a site's atoms, projected on orthogonalised (Löwdin) atomic orbitals, in second variation, and positive where parallel to the atom's spin.", "The dipolar part is summed over the spin density of the run without spin–orbit coupling. It leaves out each atom's field on itself, taking an atom to be all the points that lie nearest to it. With touching spheres as the atoms, it would be −0.0034 meV per magnetic atom, in place of −0.0039.", "In its projected form, r²SCAN sees the spin density only along the direction that is being tested, so a tilt of the spins away from that direction has no exchange field.", "The finest k-mesh has 3,888 points. The directions' energies are summed on it by tetrahedra, which have no smearing but converge more slowly with the k-mesh. The density, the spin and orbital moments and the elements' shares have a Gaussian smearing of 0.1 eV. The PAW data and the cutoff, of 561 eV, are the defaults of the DFT code."]}, "run_times": {"this_property": ["r²SCAN single point (6 atoms, 486 k-points, spin-polarised): 17 s on 4 vCPUs (Intel Xeon).", "NumPy and SciPy, dipolar sum over the spin density: 3 s on 4 vCPUs (Intel Xeon).", "r²SCAN single point with force-theorem magnetic anisotropy, continued from the converged state (6 atoms, 486 k-points, 3,888-point k-mesh for the non-self-consistent bands, spin-polarised): 1.9 min on 4 vCPUs (Intel Xeon).", "Together these used 8.9 vCPU-minutes."]}}